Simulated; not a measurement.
{"formula": "AsTeS3", "space_group": "P2_1/c", "property": "refractive index and optical absorption", "method": {"name": "r²SCAN+rVV10 by independent particles, moved to HSE06's gap, without excitons, local fields, phonons or spin–orbit coupling", "program": "dft", "known_error": "In our tests on 54 crystals with direct gaps over 1.2 eV, it missed the refractive index measured below the gap by 3% on average, while Abbe numbers were about a quarter too high, and absorption near the edge was often only half the measured."}, "notes": ["Coordinates of k are in the reciprocal axes of the conventional cell."], "caution": "Some of these results are doubtful; see the notes after them.", "values": {"refractive_index_at_long_wavelengths": 3.6, "electronic_permittivity": 12.9, "refractive_index_at_589_nm": 4.0, "refractive_index_at_589_nm_by_polarisation": {"along b": 3.07, "at 27° from c": 3.24, "at 29° from a": 5.3}, "birefringence_at_long_wavelengths": 0.605, "birefringence_at_589_nm": 2.232, "abbe_number": null, "onset_of_direct_absorption_at_1_per_μm_eV": 0.48, "onset_above_band_gap_eV": 0.04, "onset_of_direct_absorption_at_10_per_μm_eV": 0.92, "direct_absorption_at_589_nm_per_μm": 19, "efficiency_of_an_ideal_solar_cell_0.5_μm_thick_by_direct_absorption_percent": 10.9}, "structure": {"cell": {"a": 3.569, "b": 16.459, "c": 9.016, "beta": 91.26}, "sites": [["As", "4e", 0.2515, 0.1237, 0.4737], ["Te", "4e", 0.2913, 0.5839, 0.6313], ["S", "4e", 0.2465, 0.7059, 0.9482], ["S", "4e", 0.2528, 0.029, 0.6586], ["S", "4e", 0.2747, 0.0949, 0.0657]], "relaxed_in": "r²SCAN+rVV10", "starting_structure": "a calculated one from the Alexandria database"}, "ground_state": {"method": "r²SCAN+rVV10", "program": "dft", "energy_above_hull_meV_per_atom": 113, "magnetic_order": "none"}, "notes_on_the_results": {"notes": ["Every transition is moved up by 0.23 eV, which makes the least direct gap 0.44 eV, as in HSE06. That is also its band gap.", "The transition across r²SCAN+rVV10's least direct gap, at the zone-boundary point k = (0.5, 0, 0), is weak: its Kane energy 2|p|²/m is 0.43 eV, as a mean over polarisations. The first transition at that point whose mean Kane energy is 1 eV or more lies 0.48 eV higher.", "Some polarisation reaches 1 per μm at 0.44 eV, and at 0.87 eV all of them do, a spread of 0.43 eV. The first polarisation lies along b and the last at 26° from c, 90° apart.", "Up to 7 eV, the mean ε₂, smoothed, has peaks of 7.6 at 1.0 eV and 13 at 3.9 eV.", "Light of 589 nm lies above the direct gap, so the index there is the real part of a complex one, which we haven't tested and which can change fast with the wavelength. The mean index doesn't rise from 656 nm to 486, where it is 3.61 and 3.53, so it has no Abbe number.", "Sunlight (AM1.5G) offers 66.8 mA/cm² above the band gap of 0.44 eV, of which a film 500 nm thick on a mirror, with no reflection at its front, absorbs 63.2. With only the radiative loss of a perfect absorber with that gap, a film's efficiency would be 10.9%. That is as uncertain as the absorption near the edge.", "The shift exceeds the gap that it corrects, so the strength of the absorption near the edge is uncertain. Local fields would lower the index and the absorption most for light polarised perpendicular to its chains. If p, d or f levels of Te form a band edge, spin–orbit coupling mixes them, which can brighten a weak or forbidden transition, though not one that parity forbids, and can shrink the spread between polarisations.", "The onsets share the error of HSE06's gap. In our tests on 27 semiconductors to which it gave under 1 eV, HSE06 missed the measured gap by 0.2 eV on average.", "The remaining notes are on the crystal's structure and ground state.", "In r²SCAN+rVV10, a gap as narrow as this crystal's is often half the real one, or less."]}, "run_times": {"this_property": ["HSE06 single point with band energies, 2 runs (20 atoms, 28 k-points): 41 s (bands at 5 k-points) and 86 s (bands at 8 k-points) on 32 vCPUs (AMD EPYC).", "r²SCAN+rVV10 single point with independent-particle optics, 2 runs (20 atoms, 72 k-points): 28 s (1 k-point for the optics, 26 empty bands) and 15 min (95 empty bands) on 16 vCPUs (AMD EPYC).", "Together these used 5.2 vCPU-hours."]}}